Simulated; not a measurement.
{"step": "Al(CH3)2Cl2* → Al(CH3)2Cl* + Cl*", "face": "RuAl(100)", "about": "Part of a network of reactions for the thermal atomic layer deposition of RuAl on itself. The slab was cut from the crystal at rev-vdW-DF2's lattice (a = 2.993 Å), and is 8.8 Å thick, with its lowest 57% of atoms held and Al outermost. In rev-vdW-DF2 it had the lowest surface energy of 8 endings of 5 low-index faces that aren't polar, each in its smallest cell, at chemical potentials midway between those of the film's equilibria with its two neighbouring solids. In rev-vdW-DF2's tests of this slab with Cl, CO and an adatom, a finer k-mesh than the energies' moved an energy of adsorption by up to 0.02 eV (0.9%), a wider cell (where the site was the same) by 0.02 eV (0.9%), and more held layers by 0.02 eV (1.2%), where the percentages are of those energies' mean size.", "method": "Plane-wave PAW DFT in our DFT code. rev-vdW-DF2 made the structures and vibrations, from starts that learned potentials proposed, and r²SCAN+rVV10, optB88-vdW and RPBE are single points on those structures. optB88-vdW is close kin to rev-vdW-DF2, so their agreement shows little, and RPBE has no dispersion, so it binds large fragments too weakly. A star marks what is adsorbed. Each fragment is alone in its cell on a clean face, where a film that grows is crowded and rough. Energies are electronic, with no zero-point energy unless they say so. The slab is Al48Ru36, with its lowest 48 atoms held, in a cell of 1.07 nm² by 25 Å, with a dipole correction. Its k-mesh is 2×2 shifted for structures and 3×3 for energies, which are extrapolated from a Gaussian smearing of 0.2 eV. Each energy had a search for lower electronic states. rev-vdW-DF2's also tested for a magnet, and the other methods have spin only where it found one. Wavenumbers are with the slab held still, so by the reduced mass the stretch of a bond to one of its atoms is too low, by up to about half where that atom is much the lighter. Reactants and products are each at their lowest found, and apart, from runs that aren't among those timed here. For a metal complex that any cycle doses, a whole silane, H2, O2, O3 and N2O, that is only among the forms in which it lands from the gas. Atoms count as bonded within 1.22 times the sum of their covalent radii plus 0.1 Å, and hollows of different stacking aren't told apart.", "search": "The learned potential PET-MAD began 18 scans and 40 guesses with the bonds half made, and refined the lowest, which it also tried at 24 other places. Another learned potential climbed from 32 copies of the lowest tops. DFT tried 4 of the lowest paths, and a lower one may exist. Moves between sites and conformers are taken to be faster than the step. One calculator jumped between all these structures, which is the likely cause of any warning on its trajectory's energy.", "known_errors": ["Against 15 barriers of small molecules on Ru, Rh, Ir and NiAl, derived from measurements (three are those of functionals that match molecular beams, one of them RPBE), the mean absolute error was 0.41 eV (46% of the mean size) in rev-vdW-DF2, 0.50 (55%) in r²SCAN+rVV10, 0.35 (39%) in optB88-vdW and 0.16 (18%) in RPBE. On average rev-vdW-DF2 put the 7 from the gas 0.56 eV (77%) too low, the 5 splittings on the surface 0.29 eV (31%) too low and the 3 recombinations 0.28 eV (22%) too high. In rev-vdW-DF2, 29 differences between them of over 0.2 eV (0.87 on average) were 58% off, and 86% had the right sign. So rev-vdW-DF2 missed our pass mark (0.2 eV and 25%, with differences under 50% off and 85% right in sign). RPBE met it. Trends between faces are barely tested. No measured case had a halogen, a precursor or a large ligand, or was on Mo or a silicide.", "In all 26 whole reactions that were checked against tabulated enthalpies (of metal halides, carbonyls and RuO₄), all four methods put the way from the gaseous precursor to the film too far uphill, by a mean 1.6 to 1.9 eV a molecule (47% to 57% of the mean size). Their spread doesn't show this error, and how it's shared among the steps is unknown.", "A random 162 steps were searched again on PET-MAD alone, about three times as hard and from another seed. In rev-vdW-DF2 its top was over 0.1 eV lower (about 14% of a typical barrier) in 24, and that much higher in 11. Only 10 of the lower ones were converged saddles that lead to the products, and those were at most 0.5 eV lower.", "As a test of the program alone, VASP made r²SCAN+rVV10 single points on the same structures for 1099 steps of smaller fragments without spin. Its barriers differed from our DFT code's by a mean 0.004 eV (0.6% of their mean size), and by at most 0.03."], "outcome": "The top is a saddle that was converged on DFT's forces, with a negative curvature along its mode. DFT relaxations from its two sides gave the structures before and after it. Those could stop at 0.05 eV/Å, so either may be a shelf and no true minimum. The Al–Cl distance is already 3.12 Å in the minimum before this saddle, which is past what counts as a bond. DFT also followed that first stretch, and its top lies 0.03 eV lower in rev-vdW-DF2, though that is no converged saddle.", "top_above_the_reactants_eV": {"rev-vdW-DF2": 0.04, "r²SCAN+rVV10": 0.14, "optB88-vdW": -0.03, "RPBE": -0.08, "range": "0.22 eV, of values near zero (0.17 eV without RPBE)"}, "reaction_energy_eV": {"rev-vdW-DF2": -0.12, "r²SCAN+rVV10": -0.02, "optB88-vdW": -0.19, "RPBE": -0.4, "range": "0.38 eV, 208% of their mean size (0.17 eV without RPBE)", "signs": "too near zero to tell"}, "rates": {"about": "By transition-state theory, at kT/h over the highest in free energy of the top and the two sides, with no tunnelling, diffusion or count of equivalent paths. Where two fragments meet, a constant is per site, and is to be multiplied by both coverages. The adsorbate's atoms vibrate harmonically on a rigid slab, with imaginary modes and those under 50 cm⁻¹ raised to that, which understates the entropy of what is loosely bound.", "°C": [200, 300, 400], "forward": {"rev-vdW-DF2_zero_point_change_to_the_top_eV": -0.01, "rev-vdW-DF2_prefactor_over_the_top_at_300_°C_per_s": "1.2e+13", "log10_rate_constant_per_s": {"rev-vdW-DF2": [12.8, 12.9, 12.9], "r²SCAN+rVV10": [11.7, 12.0, 12.2], "optB88-vdW": [13.0, 13.1, 13.1], "RPBE": [13.0, 13.1, 13.1], "range": [1.3, 1.1, 0.9], "range_without_RPBE": [1.3, 1.1, 0.9]}}, "backward": {"rev-vdW-DF2_zero_point_change_to_the_top_eV": 0.01, "rev-vdW-DF2_prefactor_over_the_top_at_300_°C_per_s": "7.8e+11", "log10_rate_constant_per_s": {"rev-vdW-DF2": [10.2, 10.5, 10.7], "r²SCAN+rVV10": [10.2, 10.5, 10.7], "optB88-vdW": [9.6, 10.1, 10.4], "RPBE": [7.4, 8.3, 8.8], "range": [2.8, 2.2, 1.9], "range_without_RPBE": [0.6, 0.4, 0.3]}}}, "in_rev-vdW-DF2": {"apart": {"Al(CH3)2Cl2*": "Al to 4 Al and 1 Ru; C to 1 Al (×2); Cl to 1 Al (×2)", "Al(CH3)2Cl*": "Al to 4 Al and 1 Ru; C to 1 Al; Cl to 1 Al", "Cl*": "Cl to 1 Al"}, "along_the_path": {"before": {"eV_against_the_top_on_the_structures_mesh": -0.03, "parting_Al1–Cl11_Å": 3.12, "bonded": "Al to 4 Al and 1 Ru; C to 1 Al; Cl to 1 Al (×2)"}, "top": {"eV_against_the_top_on_the_structures_mesh": 0.0, "parting_Al1–Cl11_Å": 3.49, "bonded": "Al to 4 Al and 1 Ru; C to 1 Al; Cl to 1 Al (×2)"}, "after": {"eV_against_the_top_on_the_structures_mesh": -0.19, "parting_Al1–Cl11_Å": 5.09, "bonded": "Al to 4 Al and 1 Ru; C to 1 Al; Cl to 1 Al (×2)"}}, "at_the_top": {"bonds_to_the_slab_Å": {"Al1–Al(s)": [2.57, 2.83, 2.85, 3.03], "Al1–Ru(s)": [2.6], "C6–Al(s)": [2.21], "Cl10–Al(s)": [2.39], "Cl11–Al(s)": [2.31]}, "own_bonds_Å": {"Al1–C2": 1.99, "Al1–C6": 2.17, "Al1–Cl10": 2.34}, "bader_charge_e": -1.19, "bader_charges_e": {"Al1": 2.1, "C2": -0.71, "C6": -0.87, "Cl10": -0.88, "Cl11": -0.84}, "work_function_eV": {"clean": 3.36, "with_it": 4.04}, "d_band_centre_of_the_bonded_atoms_when_clean_eV": -1.24, "largest_move_of_a_slab_atom_Å": 0.47, "wavenumbers_cm-1": "31i 72 85 101 113 125 139 177 182 205 219 232 235 297 321 405 554 587 620 649 694 1175 1208 1381 1385 1396 1402 2915 2920 2965 2973 3008 3020", "structure_Å": "Al1 0.00 0.00 1.79; C2 -1.22 -0.90 3.07; H3 -0.80 -0.78 4.09; H4 -2.22 -0.44 3.09; H5 -1.34 -1.98 2.90; C6 -0.49 2.03 2.40; H7 -1.56 2.07 2.65; H8 -0.14 3.07 2.28; H9 0.04 1.71 3.31; Cl10 2.21 0.15 2.55; Cl11 1.27 -3.22 2.26; Ru(s) 0.10 -0.27 -0.79; Al(s) -2.12 -0.73 0.04; Al(s) 0.58 -2.50 0.17; Al(s) -0.36 1.99 0.19; Al(s) 2.32 0.16 0.17"}}, "notes": ["In RPBE the top lies below the reactants or the products, so the barrier is only the rise to the higher of those."], "run_times": ["a search for a fragment's poses with the learned potential PET-MAD (95 atoms): 532 s on 16 vCPUs (AMD EPYC).", "a search for a step's saddles with the learned potential PET-MAD (95 atoms): 870 s on 16 vCPUs (AMD EPYC).", "rev-vdW-DF2 search for a saddle and its ends in our DFT code, with the learned potential PET-MAD choosing the steps, 3 runs (95 atoms): 362 to 891 s each on 16 vCPUs (AMD EPYC).", "rev-vdW-DF2 relaxation of a slab in our DFT code (84 atoms): 28 s on 16 vCPUs (AMD EPYC).", "rev-vdW-DF2 single point on a slab in our DFT code, with a search for lower electronic states, 3 runs (84 to 95 atoms): 19 to 339 s each on 16 vCPUs (AMD EPYC).", "r²SCAN+rVV10 single point on a slab in our DFT code, with a search for lower electronic states, 2 runs (84 to 95 atoms): 89 to 151 s each on 16 vCPUs (AMD EPYC).", "optB88-vdW single point on a slab in our DFT code, with a search for lower electronic states, 2 runs (84 to 95 atoms): 42 to 84 s each on 16 vCPUs (AMD EPYC).", "RPBE single point on a slab in our DFT code, with a search for lower electronic states, 2 runs (84 to 95 atoms): 21 to 38 s each on 16 vCPUs (AMD EPYC).", "searches for saddles and their ends with a learned potential, and not DFT (95 atoms): 19 s on one shared H100.", "rev-vdW-DF2 force constants of an adsorbate by finite differences in our DFT code, 2 runs (95 atoms): 503 to 585 s each on 16 vCPUs (AMD EPYC)."]}